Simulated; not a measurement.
{"formula": "Y4CBiSb", "space_group": "Cmcm", "property": "relaxed structure and formation energy", "method": {"name": "r²SCAN+rVV10", "program": "our DFT code"}, "notes": ["A learned potential took the relaxation's first steps, and DFT finished it. No distortion of lower symmetry was looked for, except any that an order of spins or orbitals brings, so the crystal may be unstable against one.", "The values with spin–orbit coupling rest on a further run, with no atom moved and the spins started along c. All the others leave it out. In our tests on six compounds, our DFT code and VASP differed by 0.01 eV per atom on average in the coupling's effect on the formation energy.", "The hull is built from a list of measured and predicted phases of these elements, in the same method. Most of those were relaxed by a learned potential and then loosely by DFT, which in a few left the potential's cell as it was.", "In our tests the cohesive energies of 22 transition metals missed by 0.4 eV per atom on average, and a compound carries its elements' errors in proportion.", "Without spin–orbit coupling, which lowers free atoms of Tl, Pb, Bi and Po, the cohesive energy is too high.", "The states at the Fermi level are averaged over about 0.1 eV.", "A label such as Y1 counts that element's sites, in the structure's order.", "Our list of phases has no other structure of this formula, so none was compared.", "r²SCAN+rVV10 can give a metal moments that are too large, or that the real one lacks, and can choose the wrong order."], "caution": "Some of these results are doubtful; see the notes after them.", "values": {"formation_energy_eV_per_atom": -0.908, "energy_above_hull_meV_per_atom": 27, "cohesive_energy_eV_per_atom": 5.25, "band_gap_eV": 0.0, "states_at_fermi_level_per_eV_per_atom": 0.72, "unenhanced_sommerfeld_coefficient_mJ_per_K2_per_mol_of_atoms": 1.69, "density_g_per_cm3": 6.41, "volume_Å3_per_atom": 25.86, "magnetic_order": "ferromagnetic", "kind_of_order_is_decided_in_this_method": false, "net_moment_μB_per_formula_unit": 1.06, "formation_energy_with_spin_orbit_eV_per_atom": -0.896, "band_gap_with_spin_orbit_eV": 0.0, "states_at_fermi_level_with_spin_orbit_per_eV_per_atom": 0.71, "dimensions_of_bonding": 3, "is_polar": false, "nearest_neighbours_Å": {"Y–C": 2.39, "Y–Bi": 3.16, "Y–Sb": 3.16}, "neighbours": {"Y1": "1 C at 2.52 Å, 3 Sb (1 at 3.16 and 2 at 3.39 Å), 2 Bi at 3.39 Å and 4 Y at 3.48 Å", "Y2": "1 C at 2.49 Å, 3 Bi (1 at 3.16 and 2 at 3.39 Å), 2 Sb at 3.39 Å and 4 Y at 3.44 Å", "Y3": "2 C at 2.39 Å (180° apart), 2 Sb at 3.28 Å, 2 Bi at 3.31 Å and 8 Y (4 at 3.38, 2 at 3.44 and 2 at 3.48 Å)", "C": "6 Y (4 at 2.39, 1 at 2.49 and 1 at 2.52 Å) [CY₆ octahedron]", "Bi": "9 Y (1 at 3.16, 4 at 3.31 and 4 at 3.39 Å)", "Sb": "9 Y (1 at 3.16, 4 at 3.28 and 4 at 3.39 Å)"}, "lowest_mixture_of_other_formulas": [{"formula": "Y3CSb", "space_group": "Cmcm", "share_of_atoms": 0.714, "formation_energy_eV_per_atom": -0.853, "structure_is_from": "OQMD"}, {"formula": "YBi", "space_group": "Fm-3m", "share_of_atoms": 0.286, "formation_energy_eV_per_atom": -1.141, "structure_is_from": "the Materials Project"}], "energy_above_that_mixture_meV_per_atom": 27}, "structure": {"cell": {"a": 6.759, "b": 15.849, "c": 6.76}, "sites": [["Y", "4c", 0, 0.0906, 0.25], ["Y", "4c", 0, 0.4065, 0.25], ["Y", "8d", 0.25, 0.25, 0], ["C", "4c", 0, 0.2493, 0.25], ["Bi", "4c", 0, 0.6056, 0.25], ["Sb", "4c", 0, 0.8913, 0.25]], "relaxed_in": "r²SCAN+rVV10", "before_relaxation": {"source": "a calculated one from the Alexandria database", "space_group": "Cmcm", "cell": {"a": 6.832, "b": 15.883, "c": 6.839}, "sites": [["Y", "4c", 0, 0.0925, 0.25], ["Y", "4c", 0, 0.4043, 0.25], ["Y", "8d", 0.25, 0.25, 0], ["C", "4c", 0, 0.2491, 0.25], ["Bi", "4c", 0, 0.6049, 0.25], ["Sb", "4c", 0, 0.8915, 0.25]]}}, "notes_on_the_results": {"notes": ["Its moments are too faint for the states to be ranked, so the kind of order isn't decided.", "The formation energy is relative to hcp Y (ferromagnetic in r²SCAN+rVV10, unlike the real metal; the moments lower that metal by about 40 meV per Y atom), graphite, rhombohedral Bi and rhombohedral Sb."], "on_the_method": {"known_error": "On compounds with a large volume per atom in our tests, it missed measured formation enthalpies by 0.06 eV per atom and volumes by 1.7% on average. Its competing phases and elements may have used any of our builds. Put on one zero, their energies agreed within 0.13 meV per atom in nine of ten, but about one magnetic run in fifty ended in another state."}}, "run_times": {"relaxation_and_ground_state": ["The learned potential PET-MAD, first guess at the structure, which DFT may not use (14 atoms): 13 s on 4 vCPUs (Intel Xeon).", "Our DFT code, r²SCAN+rVV10 single point, 2 runs (14 atoms): 17 s (120 k-points, light settings) and 27 s (36 k-points, spin-polarised) on 4 vCPUs (AMD EPYC).", "Our DFT code, r²SCAN+rVV10 single point, 9 runs (14 atoms, spin-polarised): from 11 s (120 k-points, light settings) to 37 s (256 k-points) on 16 vCPUs (AMD EPYC), summing to 3.0 min.", "Our DFT code, r²SCAN+rVV10 relaxation, 3 runs (14 atoms, spin-polarised, 5 steps): from 44 s (120 k-points) to 73 s (256 k-points) on 16 vCPUs (AMD EPYC), summing to 2.7 min.", "Our DFT code, r²SCAN+rVV10 single point with band energies (14 atoms, 256 k-points, bands at 133 k-points, spin-polarised): 2.0 min on 16 vCPUs (AMD EPYC).", "Our DFT code, r²SCAN+rVV10 single point with density of states (14 atoms, 75 k-points, 600-point k-mesh for the density of states, spin-polarised): 27 s on 16 vCPUs (AMD EPYC).", "Our DFT code, r²SCAN+rVV10+SOC single point with density of states (14 atoms, 75 k-points, 600-point k-mesh for the density of states): 81 s on 16 vCPUs (AMD EPYC).", "Together these used 2.6 vCPU-hours."]}}